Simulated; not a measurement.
{"formula": "EuGaGe", "space_group": "P6_3/mmc", "property": "plasma frequency and Fermi velocity", "method": {"name": "r²SCAN", "program": "The DFT code and BoltzTraP2 26.3.1", "known_error": "In our tests on 28 metals, its plasma frequencies missed the measured ones by 13% in the median and were mostly too high, most of all in the magnets Fe and FeSn, at 1.7 and 2.6 times the measured."}, "notes": ["BoltzTraP2 interpolated the bands from 483 irreducible k-points. The sums over the Fermi surface are at 300 K, without spin–orbit coupling, averaged over magnetic domains. The plasma frequency is Drude's, unscreened. All electrons are taken to have one mean free path λ, which isn't calculated. Correlations that make electrons heavier are left out.", "These are the figures of the magnetic order that is given, and can change much with that order.", "The remaining notes are on the crystal's structure and ground state.", "r²SCAN puts Eu's filled 4f levels too high, which narrows the gap of a compound of divalent Eu or closes it, and its volume can be 5% too small.", "r²SCAN can choose the wrong magnetic order in a metal."], "caution": "The crystal's structure or ground state is in some doubt; see the notes after the results.", "values": {"plasma_frequency_eV": 2.16, "rms_fermi_velocity_1e5_m_per_s": 2.82, "resistivity_times_mean_free_path_1e-16_ohm_m2": 31.2, "lowest_plasma_frequency_eV": 1.91, "highest_plasma_frequency_eV": 2.6, "resistivity_times_mean_free_path_along_best_axis_1e-16_ohm_m2": 23.2, "resistivity_times_mean_free_path_along_worst_axis_1e-16_ohm_m2": 37.6}, "structure": {"cell": {"a": 4.211, "c": 18.086}, "sites": [["Eu", "2a", 0, 0, 0], ["Eu", "2b", 0, 0, 0.25], ["Ga", "4f", "1/3", "2/3", 0.1451], ["Ge", "4f", "1/3", "2/3", 0.611]], "relaxed_in": "r²SCAN", "starting_structure": "a measured one from the Crystallography Open Database"}, "ground_state": {"method": "r²SCAN", "program": "dft", "energy_above_hull_meV_per_atom": 0, "magnetic_order": "antiferromagnetic"}, "notes_on_the_results": {"notes": ["The plasma frequency is 1.91 eV in the ab plane and 2.60 along c, with a root mean square of 2.16. On their own k-mesh, these sums have 0.52 states per eV and atom at the Fermi level.", "The resistivity times λ is 37.6 × 10⁻¹⁶ Ω m² in the ab plane and 23.2 along c, with a harmonic mean of 31.2.", "The remaining notes are on the crystal's structure and ground state.", "Learned potentials relaxed some other structures of this formula and put them higher, and DFT didn't calculate them, so one may still be lower."]}, "run_times": {"this_property": ["r²SCAN single point with band energies, 8 runs (24 atoms, 216 k-points, spin-polarised): from 63 s (bands at 36 k-points) to 3.1 min (bands at 320 k-points) on 16 vCPUs (AMD EPYC), summing to 20 min.", "BoltzTraP2, band interpolation and Boltzmann transport, 4 runs (24 atoms, 62 bands): from 8 s (36 irreducible k-points) to 13 s (196 irreducible k-points) on 4 vCPUs (AMD EPYC), summing to 45 s.", "Together these used 5.5 vCPU-hours."]}}